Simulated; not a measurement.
{"conductor": "Mo (bcc)", "grain_boundary": "asymmetric 35.4° boundary (1 -4 1)/(-11 -4 5) (Σ27)", "guest": "C", "series": ["One C atom in each repeat of the asymmetric 35.4° boundary (1 -4 1)/(-11 -4 5) (Σ27) of Mo (bcc)"], "method_of_the_energies": "Plane-wave PAW DFT in our DFT code, at 0 K, without vibrations or spin–orbit coupling. The periodic cell has 250 atoms, and two boundaries about 16 Å apart, which an inversion makes alike. r²SCAN relaxed its atoms (to 0.015 eV/Å, on a coarser mesh, and without the program's test for saddles) and its third vector. The energies are single points on a mesh of 16 k-points in the whole zone, in a single layer along the normal, with a Gaussian smearing of 0.15 eV extrapolated to none, and with the search for lower electronic states on. Those in PBEsol and RPBE are on r²SCAN's structures, scaled evenly to each method's own bulk volume. The plane waves fade out smoothly around 540 eV in r²SCAN, 510 eV in PBEsol and 510 eV in RPBE. The segregation energy is the cost of moving the guest to the boundary from the perfect crystal, so a negative one favours the boundary. In the perfect crystal the guest has the lowest of 2 forms that r²SCAN relaxed, in holes that a learned potential proposed or in an atom's place. That cell is fixed, and has 144 sites and 64 k-points. Any of the host's atoms that are gained or lost count at the bulk's energy. The clean boundary has the same cutoffs and k-points.", "method_of_the_resistance": "Landauer transmission at zero bias between two semi-infinite perfect crystals, from plane-wave PAW DFT in our DFT code, in r²SCAN, PBEsol and LAK (the meta-GGA of Lebeda, Aschebrock and Kümmel), all on one structure. The junction's potential comes from a slab of 367 atoms, with about 15 Å or more of each crystal, k-points that span 38 Å or more, a Gaussian smearing of 0.1 eV and no search for lower electronic states. Each crystal's potential comes from a bulk run of its own. The plane waves fade out smoothly around 540 eV in r²SCAN, 510 eV in PBEsol and 570 eV in LAK. The conductance per area, G, is averaged over the electrons' energies at 300 K, with the atoms at rest, and is summed over 42 inequivalent k-points in r²SCAN, on a fixed mesh of 10×8. With G₁ and G₂ the perfect crystals' ballistic conductances, the specific resistance is 1/G − (1/G₁ + 1/G₂)/2, a formula that takes the arriving electrons' directions to be randomised. 1 fΩ m² is 10⁻¹⁵ Ω m². The junction is one boundary of the periodic cell, cut midway to the next on each side, and not relaxed again. The program's second, refined self-consistent run was left out.", "structure_found_by": "The clean boundary is the lowest that r²SCAN relaxed after a search on learned potentials. The learned potential PET-MAD relaxed one C atom in each of 211 of the boundary's holes, which gave 67 unlike sites that lie within 4 Å of its plane and beside a disturbed atom. This series takes that potential's three lowest, and others spread evenly over its ranks. This one was number 1 from the lowest, and r²SCAN relaxed it, with no annealing. The guests repeat with the cell.", "tests": "For three lone O and C atoms at such boundaries in Ru and Cu, finer meshes at the boundary changed the segregation energy by at most 0.025 eV (2.5%). A finer sum over k-points, with 15 Å of each crystal in place of 11, changed the added resistance by at most 3% of itself. Thicker grains weren't tested with a guest. Without one, grains about 1.7 times as thick changed the resistance by 7% in MoSi2, by 4% in Cu and by under 2% in seven other conductors. On 15 ordered grain boundaries in 11 conductors, 25 Å of each crystal in the slab changed the resistance by at most 0.5%. As a second code, SIESTA with TBtrans repeated 21 of our smaller general boundaries and faults in PBEsol, on the same structures and by the same formula. Of those, 9 had guests, and all were drawn at random. Our DFT code's whole resistance differed from SIESTA's by a median 0.9%, and by at most 19%.", "lab_check": "We found no usable measurement of what a known amount of an impurity adds to a boundary's resistance. On elemental metals' clean boundaries this method missed its lab check, as in earlier studies, since real polycrystals resisted up to several times as much. These energies haven't been compared with measurements.", "geometry": {"chosen": "At random, from the boundaries with unlike planes on the two sides that fit a small periodic cell, are turned by over 15° and lie over 10° from a symmetric one, leaving out those near Σ3 to Σ11. It stands for a general boundary, but isn't a draw from a real film's.", "lower grain": {"plane": "(1 -4 1)", "along_x": "[-1 -1 -3]"}, "upper grain": {"plane": "(-11 -4 5)", "along_x": "[-1 -1 -3]"}, "disorientation_deg": 35.4, "that_smallest_equivalent_rotation's_axis_from_the_boundary's_normal_deg": 18, "sigma": 27, "largest_strain_of_either_grain_in_the_plane_percent": 0.0, "r²SCAN_lattice_constants_A": [3.151, 3.151, 3.151]}, "doubts": ["Some of these results are doubtful; see the notes after them."], "guests_per_nm2": 0.79, "segregation_energy_eV": {"r²SCAN": -2.49, "PBEsol": -2.47, "RPBE": -2.27}, "resistance": {"r²SCAN": {"specific_resistance_fOhm_m2": 0.967, "conductance_per_fOhm_m2": 0.5595, "perfect_crystal's_ballistic_conductance_per_fOhm_m2": {"lower grain": 1.23, "upper grain": 1.21}, "percent_of_channels_reflected": {"lower grain": 54.5, "upper grain": 53.8}, "percent_that_must_reflect_for_want_of_a_channel_at_the_same_wavevector_of_this_cell": {"lower grain": 3.0, "upper grain": 2.0}, "change_in_the_resistance_on_every_other_k_point_percent": 0.0}, "PBEsol": {"specific_resistance_fOhm_m2": 0.934, "conductance_per_fOhm_m2": 0.5786, "perfect_crystal's_ballistic_conductance_per_fOhm_m2": {"lower grain": 1.27, "upper grain": 1.25}, "percent_of_channels_reflected": {"lower grain": 54.4, "upper grain": 53.7}, "percent_that_must_reflect_for_want_of_a_channel_at_the_same_wavevector_of_this_cell": {"lower grain": 3.0, "upper grain": 2.0}, "change_in_the_resistance_on_every_other_k_point_percent": 0.4}, "LAK": {"specific_resistance_fOhm_m2": 1.01, "conductance_per_fOhm_m2": 0.5366, "perfect_crystal's_ballistic_conductance_per_fOhm_m2": {"lower grain": 1.19, "upper grain": 1.16}, "percent_of_channels_reflected": {"lower grain": 54.8, "upper grain": 53.9}, "percent_that_must_reflect_for_want_of_a_channel_at_the_same_wavevector_of_this_cell": {"lower grain": 4.0, "upper grain": 2.0}, "change_in_the_resistance_on_every_other_k_point_percent": -0.5}}, "its_range_across_methods_as_percent_of_their_mean": 8.1, "resistivity_that_one_such_boundary_across_a_line_every_10_nm_would_add_uOhm_cm": {"r²SCAN": 9.67, "PBEsol": 9.34, "LAK": 10.1}, "the_clean_boundary": {"r²SCAN_energy_J_m2": 2.17, "specific_resistance_fOhm_m2": {"r²SCAN": 0.944, "PBEsol": 0.908, "LAK": 0.996}}, "added_resistance": {"fOhm_m2": {"r²SCAN": 0.023, "PBEsol": 0.026, "LAK": 0.016}, "as_percent_of_the_clean": {"r²SCAN": 2.4, "PBEsol": 2.9, "LAK": 1.6}, "agreement": "Every method has the resistance rise.", "fOhm_m2_on_every_other_k_point": {"r²SCAN": 0.023, "PBEsol": 0.028, "LAK": 0.016}}, "the_boundary": {"about": "In r²SCAN, against the perfect crystal with as many atoms. An atom is disturbed if its dozen or so nearest neighbours lie, as a root mean square, over 0.27 Å from their places on either side. Those counts, the distances and the holes are of the host's atoms alone. A guest's neighbours reach to 1.25 times its shortest bond to another element, allowing for the atoms' sizes.", "guests": [{"height_over_the_boundary's_plane_A": -0.2, "neighbours_A": [["Mo", 2.05], ["Mo", 2.13], ["Mo", 2.15], ["Mo", 2.17], ["Mo", 2.24], ["Mo", 2.24]], "Voronoi_volume_A3": 10.9, "Bader_charge_e": -1.47}], "the_guest_in_the_bulk": {"sort": "an added atom", "neighbours_A": [["Mo", 1.95], ["Mo", 1.95], ["Mo", 2.18], ["Mo", 2.18], ["Mo", 2.18], ["Mo", 2.18]], "Voronoi_volume_A3": 9.2, "Bader_charge_e": -1.56}, "farthest_that_a_host_atom_moved_A": 0.73, "with_the_guests": {"repeat's_area_A2": 126.3, "excess_volume_A3_per_A2": 0.27, "disturbed_atoms_per_nm2": 30.1, "thickness_of_their_layer_A": 5.1, "change_in_pairs_within_3.8_A_per_nm2": {"Mo–Mo": -8.7}, "shortest_distances_A": {"Mo–Mo": {"here": 2.44, "in_the_bulk": 2.73}}, "roomiest_hole's_distance_to_its_atoms_A": {"here": 2.25, "in_the_bulk": 1.76}}, "clean": {"repeat's_area_A2": 126.3, "excess_volume_A3_per_A2": 0.23, "disturbed_atoms_per_nm2": 28.5, "thickness_of_their_layer_A": 4.8, "change_in_pairs_within_3.8_A_per_nm2": {"Mo–Mo": -9.5}, "shortest_distances_A": {"Mo–Mo": {"here": 2.41, "in_the_bulk": 2.73}}, "roomiest_hole's_distance_to_its_atoms_A": {"here": 2.3, "in_the_bulk": 1.76}}}, "structure": {"repeat_in_the_plane_A": [[10.4499, 0.0, 0.0], [0.475, 12.0915, 0.0]], "lower_crystal": {"fills_the_heights_below_A": 0.0, "vectors_A": [[-1.9, -4.0305, 0.0], [5.225, 0.0, 0.0], [-2.85, -1.1196, 0.7426]], "atoms_A": [["Mo", 7.837, 8.621, -0.371]]}, "atoms_between_A": [["Mo", 3.086, 3.485, 0.32], ["Mo", 8.314, 3.483, 0.324], ["Mo", 1.66, 11.53, 0.38], ["Mo", 6.889, 11.525, 0.382], ["Mo", 4.985, 7.493, 0.396], ["Mo", 10.211, 7.492, 0.401], ["Mo", 5.464, 2.362, 1.059], ["Mo", 0.236, 2.362, 1.069], ["Mo", 2.132, 6.383, 1.135], ["Mo", 7.361, 6.382, 1.14], ["Mo", 4.037, 10.394, 1.152], ["Mo", 9.261, 10.394, 1.154], ["Mo", 7.834, 1.24, 1.809], ["Mo", 2.609, 1.238, 1.812], ["Mo", 4.502, 5.271, 1.847], ["Mo", 9.729, 5.267, 1.855], ["Mo", 1.182, 9.277, 1.908], ["Mo", 6.408, 9.273, 1.911], ["Mo", 1.65, 4.163, 2.559], ["Mo", 4.991, 0.101, 2.577], ["Mo", 10.215, 0.108, 2.579], ["Mo", 6.885, 4.161, 2.58], ["Mo", 3.557, 8.165, 2.664], ["Mo", 8.78, 8.155, 2.668], ["Mo", 4.017, 3.053, 3.27], ["Mo", 9.246, 3.056, 3.28], ["Mo", 2.608, 11.065, 3.337], ["Mo", 7.839, 11.062, 3.344], ["Mo", 5.926, 7.058, 3.39], ["Mo", 0.696, 7.053, 3.39], ["Mo", 6.437, 1.913, 3.955], ["Mo", 1.193, 1.911, 3.986], ["Mo", 3.075, 5.961, 4.119], ["Mo", 8.296, 5.933, 4.135], ["Mo", 10.216, 9.944, 4.137], ["Mo", 4.993, 9.943, 4.139], ["Mo", 8.792, 0.795, 4.711], ["Mo", 3.572, 0.785, 4.712], ["Mo", 5.437, 4.858, 4.799], ["Mo", 0.202, 4.838, 4.82], ["Mo", 7.348, 8.808, 4.917], ["Mo", 2.114, 8.81, 4.919], ["Mo", 2.596, 3.825, 5.482], ["Mo", 1.221, 11.757, 5.522], ["Mo", 6.464, 11.766, 5.524], ["Mo", 7.796, 3.811, 5.616], ["Mo", 4.476, 7.697, 5.702], ["Mo", 9.704, 7.666, 5.706], ["Mo", 4.988, 2.586, 6.066], ["Mo", 10.217, 2.607, 6.102], ["Mo", 3.512, 10.607, 6.272], ["Mo", 8.766, 10.591, 6.288], ["Mo", 6.692, 6.44, 6.404], ["Mo", 1.463, 6.433, 6.414], ["Mo", 7.417, 1.667, 6.822], ["Mo", 2.258, 1.702, 6.864], ["Mo", 0.794, 9.611, 7.228], ["Mo", 6.07, 9.609, 7.258], ["C", 3.516, 3.339, 7.467], ["Mo", 4.124, 5.301, 7.481], ["Mo", 9.731, 0.294, 7.545], ["Mo", 4.529, 0.182, 7.579], ["Mo", 9.437, 5.168, 7.618], ["Mo", 2.872, 7.914, 7.792], ["Mo", 8.142, 7.847, 7.795], ["Mo", 0.179, 2.876, 8.498], ["Mo", 5.416, 2.836, 8.535], ["Mo", 1.632, 0.196, 8.692], ["Mo", 6.873, 0.207, 8.706], ["Mo", 5.197, 7.808, 8.929], ["Mo", 10.424, 7.822, 8.948], ["Mo", 8.851, 10.19, 8.971], ["Mo", 3.622, 10.188, 8.975], ["Mo", 6.562, 5.506, 9.06], ["Mo", 1.325, 5.569, 9.117], ["Mo", 2.676, 3.257, 9.419], ["Mo", 7.89, 3.247, 9.458], ["Mo", 9.263, 0.95, 9.942], ["Mo", 4.039, 0.928, 9.946], ["Mo", 0.742, 10.668, 10.093], ["Mo", 5.979, 10.652, 10.1], ["Mo", 7.425, 8.369, 10.303], ["Mo", 2.208, 8.382, 10.326], ["Mo", 3.661, 6.087, 10.38], ["Mo", 8.881, 6.1, 10.397], ["Mo", 10.257, 3.825, 10.777], ["Mo", 5.029, 3.813, 10.813], ["Mo", 6.439, 1.449, 11.09], ["Mo", 1.209, 1.452, 11.092], ["Mo", 8.346, 11.207, 11.378], ["Mo", 3.121, 11.211, 11.382], ["Mo", 4.581, 8.884, 11.546], ["Mo", 9.806, 8.889, 11.55], ["Mo", 6.008, 6.597, 11.709], ["Mo", 0.787, 6.599, 11.719], ["Mo", 7.418, 4.307, 11.939], ["Mo", 2.188, 4.319, 11.971], ["Mo", 3.586, 2.005, 12.281], ["Mo", 8.818, 2.001, 12.288], ["Mo", 10.72, 11.739, 12.566], ["Mo", 5.496, 11.737, 12.567], ["Mo", 6.942, 9.417, 12.788], ["Mo", 1.716, 9.422, 12.789], ["Mo", 8.375, 7.108, 12.974], ["Mo", 3.155, 7.116, 12.985], ["Mo", 9.791, 4.839, 13.214], ["Mo", 4.571, 4.84, 13.215], ["Mo", 0.753, 2.515, 13.501], ["Mo", 5.98, 2.511, 13.505], ["Mo", 2.178, 0.185, 13.789], ["Mo", 7.405, 0.182, 13.791], ["Mo", 9.317, 9.938, 14.037], ["Mo", 4.096, 9.94, 14.039], ["Mo", 5.522, 7.639, 14.251], ["Mo", 0.295, 7.64, 14.254], ["Mo", 1.712, 5.349, 14.463], ["Mo", 6.938, 5.347, 14.462], ["Mo", 8.353, 3.049, 14.714], ["Mo", 3.132, 3.045, 14.723], ["Mo", 9.781, 0.711, 14.999], ["Mo", 4.556, 0.71, 14.999], ["Mo", 1.245, 10.474, 15.268], ["Mo", 6.468, 10.47, 15.269], ["Mo", 2.665, 8.163, 15.501], ["Mo", 7.889, 8.163, 15.504]], "upper_crystal": {"fills_the_heights_above_A": 15.613, "vectors_A": [[-5.225, 0.0, 0.0], [-0.475, -12.0915, 0.0], [1.425, -2.3138, 0.2475]], "atoms_A": [["Mo", 7.888, 8.174, 15.489]]}}, "notes_on_the_results": {"doubts": ["The host has changed its form, which the added resistance includes. With the guests taken out again, r²SCAN relaxes it to 0.06 eV a repeat above the clean form, where it has 0.933 fΩ m² against the clean form's 0.944."]}, "run_times": ["relaxations of the guest in the boundary's holes, on the learned potential PET-MAD (250 atoms): 528 s on 32 vCPUs (AMD EPYC).", "r²SCAN relaxation of the boundary with its guest, in our DFT code (250 atoms): 27 s on one H200.", "r²SCAN single points of the grains' perfect crystals, in our DFT code, 2 runs (1 atoms): 8 to 16 s each on one H200.", "r²SCAN relaxation of the clean boundary, in our DFT code (248 atoms): 13 s on one H200.", "relaxations of the guest in the perfect crystal's holes, on the learned potential PET-MAD (145 atoms): 44 s on 32 vCPUs (AMD EPYC).", "r²SCAN relaxation of the guest in the perfect crystal, in our DFT code, 2 runs (144 to 145 atoms): 14 to 24 s each on one H200.", "r²SCAN single point of the perfect supercell, in our DFT code, 2 runs (144 atoms): 8 to 79 s each on one H200.", "r²SCAN single point of the guest in the perfect crystal, in our DFT code (145 atoms): 89 s on one H200.", "PBEsol relaxation of the bulk, in our DFT code (1 atoms): 7 s on 16 vCPUs (AMD EPYC).", "PBEsol single point of the guest in the perfect crystal, in our DFT code (145 atoms): 55 s on one H200.", "PBEsol single point of the perfect supercell, in our DFT code (144 atoms): 38 s on one H200.", "RPBE relaxation of the bulk, in our DFT code (1 atoms): 9 s on 16 vCPUs (AMD EPYC).", "RPBE single point of the guest in the perfect crystal, in our DFT code (145 atoms): 60 s on one H100.", "RPBE single point of the perfect supercell, in our DFT code (144 atoms): 38 s on one H200.", "r²SCAN single point of the bicrystal with its guests, in our DFT code (250 atoms): 656 s on one H200.", "PBEsol single point of the bicrystal with its guests, in our DFT code (250 atoms): 97 s on one H200.", "PBEsol single points of the grains' perfect crystals, in our DFT code (1 atoms): 12 s on one H200.", "RPBE single point of the bicrystal with its guests, in our DFT code (250 atoms): 95 s on one H200.", "RPBE single points of the grains' perfect crystals, in our DFT code (1 atoms): 26 s on one H200.", "r²SCAN single point of the bicrystal, in our DFT code (248 atoms): 186 s on one H200.", "PBEsol single point of the bicrystal, in our DFT code (248 atoms): 91 s on one H200.", "RPBE single point of the bicrystal, in our DFT code (248 atoms): 102 s on one H200.", "r²SCAN transmission in our DFT code, 3 runs (366 to 367 atoms): 333 to 355 s each on one H200.", "PBEsol transmission in our DFT code, 2 runs (366 to 367 atoms): 311 to 330 s each on one H200.", "LAK transmission in our DFT code, 2 runs (366 to 367 atoms): 387 to 398 s each on one H200.", "r²SCAN relaxation of the boundary with its guests taken out again, in our DFT code (248 atoms): 23 s on one H200."]}